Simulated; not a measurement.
{"formula": "Ca4AsPO", "space_group": "I4mm", "property": "point defect", "of": {"defect": "La on Ca's site", "site": ["Ca", "2a", 0, 0, 0.3455]}, "method": {"name": "HSE06 supercell at one k-point, with the atoms held where r²SCAN left them after a search in PBEsol, and corrected for its size", "program": "VASP 6.6.1, with our DFT code for the band gap and the permittivities, and pydefect 0.10.1 for the correction"}, "notes": ["Only the nearest neighbours are listed, so longer bonds may be left out.", "The remaining notes are on the crystal's structure and ground state.", "The gap in r²SCAN is typically 20 to 30% too narrow, by our tests."], "caution": "Some of these results are doubtful; see the notes after them.", "structure": {"cell": {"a": 4.508, "c": 15.245}, "sites": [["Ca", "2a", 0, 0, 0], ["Ca", "2a", 0, 0, 0.3455], ["Ca", "4b", 0, 0.5, 0.1679], ["As", "2a", 0, 0, 0.8071], ["P", "2a", 0, 0, 0.5342], ["O", "2a", 0, 0, 0.164]], "relaxed_in": "r²SCAN", "starting_structure": "a calculated one from the Alexandria database"}, "values": {"host_band_gap_eV": 2.03, "stable_charges": [1, 0], "transition_levels": [{"charges": "+1/0", "above_valence_band_eV": null, "below_conduction_band_eV": null}]}, "ground_state": {"method": "r²SCAN", "program": "our DFT code", "energy_above_hull_meV_per_atom": 1, "magnetic_order": "none"}, "notes_on_the_results": {"notes": ["Charges from +1 to −1 were calculated, in a supercell of 49 atoms whose images lie 10.1 Å apart. There, at one mean-value k-point, away from Γ, VASP relaxed 13 defect structures with PBEsol, and then, with r²SCAN, the best at each charge that the defect held. A relaxation stops, often at its first step in the second functional, once it is predicted to gain under 4 meV more in the first or 8 meV in the second, and that gain is counted. One that runs out of steps may have up to 50 meV left. The size correction (after Kumagai and Oba) uses a static permittivity of 21 to 24 by axis. Of three sites it is on the one that is lowest at a charge of +1, by 0.03 and 0.55 eV in PBEsol. Its other charges were started only there, and on another site its levels may differ.", "VASP then ran HSE06 on three of the defect's structures and on the perfect cell, with the atoms held. Those are the states that were stable in r²SCAN or might become so, with any other spin that lay lowest in PBEsol but that neither of the two could hold, and the hybrid hasn't tested any other charge. The valence-band top is the perfect cell's highest level, moved by r²SCAN's step from its k-point to the true top, and the gap of 2.0 eV is HSE06's by our DFT code.", "A carrier that is widely spread in r²SCAN isn't shown to be localised in the hybrid. In so small a cell its exchange with itself and the size correction then make its level too deep, so that isn't settled.", "As the Fermi level rises through the gap, the defect's charge goes from +1 to 0. (+1/0) isn't settled, and came out 1.98 eV above the valence-band top and 0.05 eV below the conduction-band bottom. No negative state was found to be stable in the gap (though the crossing (0/−1) lies only 0.33 eV inside the conduction band).", "Counting from the valence-band top, the study from r²SCAN's energies, in the same gap, has (+1/0) shallow, under 0.01 eV from the conduction-band bottom by a hydrogen-like model.", "At a charge of +1, it has 1 O at 2.75 Å, 1 P at 2.86 Å and 4 As at 3.22 Å, where Ca had 1 O at 2.77 Å, 1 P at 2.88 Å and 4 As at 3.24 Å. At a charge of 0, with one unpaired electron and 37% of the atoms' spin on one La, it has 1 O at 2.75 Å, 1 P at 2.87 Å and 4 As at 3.24 Å, where Ca had 1 O at 2.77 Å, 1 P at 2.88 Å and 4 As at 3.24 Å.", "Where La has a partly filled d or f shell, its levels are less sure, since its structures and spins come from semilocal functionals, and a hybrid too can misplace such a shell. At a charge of −1 the extra electrons spread widely from each of the search's usual starting structures that settled in PBEsol, whose conduction band lies too low. So four distorted starting structures were relaxed again at a k-point where that band lies 0.49 eV higher. None gave a settled structure with those electrons localised in the gap. A DX centre isn't ruled out."], "on_the_method": {"known_error": "Twenty donors' levels were 0.13 eV from measured ones on average, but the eight deeper than 0.1 eV were 0.3 off and the worst 1.2."}}, "run_times": {"this_property": ["Our DFT code, r²SCAN single point (7 atoms, 75 k-points): 5 s on 4 vCPUs (Intel Xeon).", "Our DFT code, HSE06 single point with band energies (7 atoms, 75 k-points, bands at 1 k-point): 16 s on 16 vCPUs (AMD EPYC).", "Our DFT code, r²SCAN single point with band energies (7 atoms, 147 k-points, bands at 4 k-points): 6 s on 4 vCPUs (Intel Xeon).", "Our DFT code, r²SCAN DFPT Γ-point phonons, permittivity and Born charges with their ground state (7 atoms, 100 k-points, 600-point k-mesh for the density and further k-points of its own for the field's response): 45 s on 16 vCPUs (Intel Xeon).", "pydefect, finite-size charge corrections, 16 runs: 2 to 3 s each on 4 vCPUs, summing to 40 s.", "Its runs, timed or not, include those on the perfect crystal, and the semilocal search for the defect's structures."]}}